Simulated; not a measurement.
{"material": "amorphous ZrO₂", "defect": "Au in place of Zr", "method": "These results are calculated by density functional theory, in the hybrid HSE06 unless a key names another functional. The film is modelled by 6 periodic cells, with no surface, which were chosen from 12 for a low energy and a wide gap. First the learned potential PET-MAD-S 1.6 quenched them from the melt at about 70 K/ps, with springs to keep hot anions from pairing. r²SCAN then aged each by keeping whichever of over 100 local disturbances lowered it, and r²SCAN+rVV10 relaxed it to zero stress. Plain r²SCAN then relaxed its atoms once more. Each site is a random Zr atom of a cell. The film only relaxes about the defect, and isn't melted or annealed with it, so an impurity that was there during growth may be bonded otherwise. Our plane-wave PAW DFT code relaxed each charge at fixed volume and spin, first in r²SCAN (500 eV) from distorted starts and from the neighbouring charges' structures, and then in HSE06 (450 eV) from the best of those, at Γ. Spin–orbit coupling and zero-point motion are left out. Charged cells have Kumagai and Oba's correction, and vertical levels that of Gake et al., both in our own code, with the film's dielectric constants from perturbation theory in r²SCAN, at Γ in one to three of its cells.", "known_error": "In our tests, mostly on vacancies, H and main-group guests in oxides and nitrides, a site's thermodynamic level in HSE06 moved by 0.05 eV in VASP at the same structures (root mean square), by 0.2 in a cell four times as large, and by 0.2 with 60% more starts, which moved a mean of six sites by 0.1. Most hardly moved, and a few by 1 eV or more. Those starts moved HSE06's vertical levels by 0.4 eV, and formation energies in both HSE06 and r²SCAN by 0.2, apart from two sites in Si₃N₄. Where we compared them, HSE06's gaps of such cells lay from about 1.5 eV under measured ones (SiO₂ and AlN) to about 1 over (Nb₂O₅), so whether a level near an edge is in a real film's gap isn't settled.", "check_against_measurements": "In HSE06, eleven vertical levels in amorphous oxides were 0.9 eV from measured absorption, photoemission and detrapping energies (root mean square), which misses our bar of 0.6, though an absorption also has the attraction that these leave out. The error in a change was 1.2 eV, against 2.1 for predicting none. HSE06's thermodynamic levels in two silicate glasses failed against redox potentials in melts: under 80% of pairs were in order, and changes were worse than predicting none. A melt compensates each charge and these cells don't, and the errors follow the defect's charge, by about 1 eV for each unit.", "definitions": "A level is the Fermi level at which two relaxed charges are equal in energy, whatever barrier lies between them. A vertical level keeps the atoms of its first charge, and has no attraction between electron and hole. Each method's edges are its own highest filled and lowest empty levels of the same cell with nothing added. They can be tail states, and they and the film's own traps can lie on the miscoordinated atoms that a fast quench leaves. U is the level at which a charge gains an electron less that at which it loses one. It is given only at sites where every carrier is on or beside the defect, and the spin on the Au changes in both steps with no bond between anions made or broken, so its mean needn't be the difference of the mean levels. A carrier counts as spread if under about half of it lies in a sphere of 15 atoms' volume. So small a cell can't hold a shallow, hydrogen-like state. A state with no unpaired electron is spin-restricted. Each method has its own state of each charge, which is the lowest that it found, except that one with a spread carrier has to be 0.7 eV lower to count, and one with a carrier trapped elsewhere 0.5 eV. Charges that weren't tried can be lower, as the film itself can trap further carriers. A bond is any contact within 0.45 Å of the covalent radii's sum that no third atom bridges at over 80°. Formation energies have the Fermi level at the method's own valence edge, and exchange atoms with fcc Au and ω-Zr. They leave out what the glass itself gained, where undoing the defect shows a gain. If the Au held all the change, its formal valence would be the charge plus 4. An atom's spin or share is that in its Voronoi cell.", "charges_tried": ["0", "−1", "−2", "−3"], "site": "1 of 6", "place_angstrom": [7.76, 9.18, 0.33], "bonds_of_the_Zr_that_was_there_in_r2scan": "O at 2.03, O at 2.08, O at 2.08, O at 2.10, O at 2.15, O at 2.17 Å", "the_host_cells_atoms_by_number_of_bonds_in_r2scan": {"O": {"2": 1, "3": 48, "4": 23}, "Zr": {"5": 1, "6": 12, "7": 23}}, "structure_before_relaxing_made_from_the_r2scan_host": {"lattice_angstrom": [[10.781, -0.243, 0.271], [-0.239, 11.402, 0.036], [0.272, 0.034, 10.858]], "positions_angstrom": {"O1": [11.08, 0.84, 10.55], "O2": [0.97, 1.37, 7.25], "O3": [10.12, 6.13, 8.56], "O4": [5.57, 4.63, 1.1], "O5": [1.54, 9.35, 1.35], "O6": [9.0, 8.12, 9.72], "O7": [5.75, 11.24, 7.45], "O8": [2.54, 5.81, 5.42], "O9": [9.94, 6.13, 0.72], "O10": [10.01, 3.56, 1.99], "O11": [0.52, 10.02, 9.43], "O12": [8.1, 4.27, 5.64], "O13": [11.04, 8.69, 3.85], "O14": [5.45, 4.95, 3.89], "O15": [10.36, 9.97, 7.36], "O16": [4.99, 7.62, 0.93], "O17": [-0.52, 7.84, 6.15], "O18": [5.62, 1.86, 1.36], "O19": [8.41, 4.07, 10.84], "O20": [6.07, 11.73, 3.92], "O21": [2.15, 5.17, 8.2], "O22": [10.06, 2.67, 4.63], "O23": [7.68, 6.67, 6.72], "O24": [0.89, 3.88, 10.21], "O25": [4.41, 1.62, 6.08], "O26": [2.54, 5.73, 0.32], "O27": [3.29, 10.88, 4.7], "O28": [9.12, -0.2, 4.6], "O29": [1.23, 0.35, 2.14], "O30": [2.76, -0.11, 10.47], "O31": [3.28, 3.02, 0.6], "O32": [5.83, 7.79, 3.59], "O33": [5.27, 1.02, 9.83], "O34": [-0.43, 5.56, 4.37], "O35": [0.93, 6.89, 2.11], "O36": [8.14, 5.87, 2.97], "O37": [4.39, 6.22, 8.71], "O38": [1.71, 8.08, 8.19], "O39": [9.53, 9.22, 1.45], "O40": [6.79, 6.54, 9.44], "O41": [3.18, 8.34, 5.77], "O42": [7.19, 1.91, 5.92], "O43": [7.02, 2.24, 8.62], "O44": [8.09, 4.61, 8.17], "O45": [1.83, 4.36, 2.76], "O46": [7.95, 9.43, 6.35], "O47": [5.34, 3.95, 9.29], "O48": [3.11, 2.7, 8.68], "O49": [8.62, 0.52, 7.54], "O50": [9.14, 12.41, 2.06], "O51": [3.34, 8.42, 10.37], "O52": [5.46, 3.86, 6.73], "O53": [7.6, 7.27, 0.99], "O54": [1.35, 13.51, 4.16], "O55": [4.26, 8.84, 8.1], "O56": [7.71, 1.47, 0.09], "O57": [8.6, 8.17, 4.15], "O58": [2.2, 3.26, 6.22], "O59": [4.01, -0.4, 2.04], "O60": [6.9, -1.09, 1.78], "O61": [2.76, 11.06, 7.49], "O62": [4.19, 2.66, 3.62], "O63": [8.66, 10.75, 9.94], "O64": [9.89, 2.33, 8.91], "O65": [3.8, 6.16, 2.57], "O66": [6.35, 9.64, 9.93], "O67": [5.17, 6.74, 6.21], "O68": [7.3, 2.79, 3.3], "O69": [0.91, -0.24, 4.74], "O70": [3.38, 8.62, 3.16], "O71": [10.54, 3.9, 6.92], "O72": [5.75, 9.67, 5.21], "Zr73": [6.19, 6.28, 2.16], "Zr74": [4.95, 2.17, 7.93], "Zr75": [7.16, 0.15, 9.12], "Zr76": [3.02, 6.83, 7.28], "Zr77": [8.75, 6.02, 10.06], "Zr78": [9.77, 7.43, 2.54], "Zr79": [0.27, 10.77, 0.55], "Zr80": [10.62, 0.96, 3.77], "Zr81": [2.57, 9.82, 9.11], "Zr82": [2.13, -1.22, 3.24], "Zr83": [5.73, 3.05, 4.8], "Zr84": [5.13, 9.99, 3.16], "Zr85": [10.4, 0.12, 8.64], "Zr86": [6.22, 5.5, 7.68], "Zr87": [3.86, 4.08, 2.33], "Zr88": [1.07, 3.33, 8.03], "Zr89": [9.64, 2.4, 0.26], "Zr90": [5.27, 7.92, 9.79], "Zr91": [7.38, -0.11, 5.74], "Zr92": [3.96, 6.89, 4.46], "Zr93": [7.01, 7.96, 5.35], "Zr94": [8.51, 2.8, 7.26], "Zr95": [2.76, 7.63, 1.37], "Zr96": [10.51, 8.19, 8.39], "Zr97": [3.4, 4.5, 9.7], "Zr98": [1.14, 4.1, 4.72], "Zr99": [0.68, 5.1, 1.08], "Zr100": [4.07, 1.07, 11.47], "Zr101": [4.12, 10.05, 6.43], "Zr102": [8.82, 4.11, 3.72], "Zr103": [6.63, 3.13, 10.69], "Zr104": [2.4, 1.22, 5.74], "Zr105": [7.3, 1.0, 2.21], "Zr106": [9.49, 5.68, 6.56], "Zr107": [9.9, 9.42, 5.4], "Au108": [7.76, 9.18, 0.33]}}, "gap_in_hse06_ev": 5.28, "gap_in_r2scan_ev": 4.11, "levels": [{"charges": "0/−1", "above_valence_edge_in_hse06_ev": 1.41, "below_conduction_edge_in_hse06_ev": 3.87, "above_valence_edge_in_r2scan_ev": 0.88}, {"charges": "−1/−2", "above_valence_edge_in_hse06_ev": 3.02, "below_conduction_edge_in_hse06_ev": 2.26, "above_valence_edge_in_r2scan_ev": 2.34}, {"charges": "−2/−3", "above_valence_edge_in_hse06_ev": 2.94, "below_conduction_edge_in_hse06_ev": 2.34, "above_valence_edge_in_r2scan_ev": 2.18}, {"charges": "−1/−3", "above_valence_edge_in_hse06_ev": 2.98, "below_conduction_edge_in_hse06_ev": 2.3, "above_valence_edge_in_r2scan_ev": 2.26}], "vertical_levels": [{"from_charge": "0", "to_charge": "−1", "above_valence_edge_in_hse06_ev": 2.77, "below_conduction_edge_in_hse06_ev": 2.51}, {"from_charge": "−1", "to_charge": "0", "above_valence_edge_in_hse06_ev": 0.29, "below_conduction_edge_in_hse06_ev": 4.99}, {"from_charge": "−1", "to_charge": "−2", "above_valence_edge_in_hse06_ev": 4.38, "below_conduction_edge_in_hse06_ev": 0.9}, {"from_charge": "−2", "to_charge": "−1", "above_valence_edge_in_hse06_ev": 1.68, "below_conduction_edge_in_hse06_ev": 3.6}, {"from_charge": "−2", "to_charge": "−3", "above_valence_edge_in_hse06_ev": 4.56, "below_conduction_edge_in_hse06_ev": 0.72}, {"from_charge": "−3", "to_charge": "−2", "above_valence_edge_in_hse06_ev": 1.49, "below_conduction_edge_in_hse06_ev": 3.8}], "u_by_charge_in_hse06_ev": {"−1": 1.61, "−2": -0.08}, "states_in_hse06": [{"charge": "0", "unpaired_electrons": 1, "carriers": "on or beside the defect", "lowest_of_the_charges_tried_at_fermi_levels": "below 1.41 eV", "formation_energy_in_r2scan_ev": 11.79, "bonds_of_the_added_Au": "O at 1.96, O at 1.97, O at 2.00, O at 2.08, O at 2.22, O at 2.34 Å", "atoms_with_most_spin": [{"atom": "Au108", "spin": 0.39}, {"atom": "O39", "spin": 0.26, "from_the_added_atom_angstrom": 2.2, "bonds": "Zr at 2.05, Zr at 2.06, Au at 2.22 Å"}, {"atom": "O66", "spin": 0.22, "from_the_added_atom_angstrom": 2.3, "bonds": "Zr at 1.98, Zr at 2.09, Au at 2.34 Å"}], "other_minima": [{"uncorrected_energy_over_this_in_hse06_ev": 0.91, "unpaired_electrons": 1}], "unpaired_electrons_tried_in_either_method": [1, 3], "starts": {"HSE06": 3, "r²SCAN": 10}, "largest_force_ev_per_angstrom": 0.014, "relaxed_positions_of_atoms_that_moved_over_0.15_angstrom": {"O20": [6.16, 11.6, 3.81], "O39": [9.69, 9.2, 1.46], "O53": [7.7, 7.5, 1.27], "O60": [7.02, -1.12, 1.65], "O66": [6.2, 9.7, 9.82], "Zr84": [5.24, 9.88, 3.03]}}, {"charge": "−1", "unpaired_electrons": 0, "carriers": "on or beside the defect", "lowest_of_the_charges_tried_at_fermi_levels": "above 1.41 eV and below 2.98 eV", "formation_energy_in_r2scan_ev": 12.67, "correction_included_in_hse06_ev": 0.07, "bonds_of_the_added_Au": "O at 1.95, O at 1.97, O at 2.00, O at 2.08 Å", "other_minima": [{"uncorrected_energy_over_this_in_hse06_ev": 0.82, "unpaired_electrons": 2}], "unpaired_electrons_tried_in_either_method": [0, 2], "starts": {"HSE06": 2, "r²SCAN": 13}, "largest_force_ev_per_angstrom": 0.013, "relaxed_positions_of_atoms_that_moved_over_0.15_angstrom": {"O1": [10.91, 0.73, 10.6], "O5": [1.73, 9.38, 1.42], "O20": [6.18, 11.57, 3.8], "O33": [5.25, 1.22, 9.82], "O39": [9.85, 9.21, 1.61], "O53": [7.73, 7.49, 1.28], "O60": [7.01, -1.14, 1.61], "O63": [8.43, 10.63, 9.75], "O66": [5.73, 9.95, 9.78], "Zr75": [6.99, 0.14, 9.06], "Zr84": [5.27, 9.85, 2.99]}}, {"charge": "−2", "unpaired_electrons": 1, "carriers": "on or beside the defect", "formation_energy_in_r2scan_ev": 15.01, "correction_included_in_hse06_ev": 0.29, "bonds_of_the_added_Au": "O at 2.09, O at 2.10, O at 2.12, O at 2.31 Å", "atoms_with_most_spin": [{"atom": "Au108", "spin": 0.54}, {"atom": "O6", "spin": 0.15, "from_the_added_atom_angstrom": 2.1, "bonds": "Zr at 1.97, Zr at 2.08, Au at 2.10 Å"}, {"atom": "O53", "spin": 0.12, "from_the_added_atom_angstrom": 2.1, "bonds": "Zr at 2.04, Au at 2.09, Zr at 2.43, Zr at 2.45 Å"}], "unpaired_electrons_tried_in_either_method": [1], "starts": {"HSE06": 1, "r²SCAN": 12}, "largest_force_ev_per_angstrom": 0.016, "relaxed_positions_of_atoms_that_moved_over_0.15_angstrom": {"O1": [10.89, 0.72, 10.61], "O33": [5.24, 1.25, 9.83], "O39": [9.78, 9.17, 1.56], "O49": [8.64, 0.61, 7.42], "O53": [7.71, 7.25, 1.13], "O63": [8.46, 10.69, 9.69], "O66": [5.71, 9.99, 9.83], "Zr75": [7.01, 0.15, 9.11]}}, {"charge": "−3", "unpaired_electrons": 0, "carriers": "on or beside the defect", "lowest_of_the_charges_tried_at_fermi_levels": "above 2.98 eV", "formation_energy_in_r2scan_ev": 17.19, "correction_included_in_hse06_ev": 0.65, "bonds_of_the_added_Au": "O at 2.12, O at 2.14, Zr at 3.15 Å", "unpaired_electrons_tried_in_either_method": [0, 2], "starts": {"HSE06": 1, "r²SCAN": 14}, "largest_force_ev_per_angstrom": 0.015, "relaxed_positions_of_atoms_that_moved_over_0.15_angstrom": {"O1": [10.76, 0.62, 10.56], "O2": [1.12, 1.37, 7.39], "O13": [11.17, 8.62, 3.96], "O23": [7.69, 6.62, 6.53], "O28": [9.12, -0.28, 4.43], "O33": [5.18, 1.36, 9.86], "O39": [9.77, 9.08, 1.61], "O40": [6.82, 6.81, 9.16], "O42": [7.02, 1.94, 5.97], "O49": [9.06, 0.83, 6.91], "O51": [3.28, 8.21, 10.31], "O53": [7.38, 6.63, 0.75], "O63": [8.35, 10.72, 9.12], "O66": [5.3, 10.05, 9.96], "Zr74": [5.03, 2.29, 7.86], "Zr75": [6.83, 0.04, 9.3], "Zr85": [10.29, 0.17, 8.53], "Au108": [7.61, 9.19, 0.38]}}]}